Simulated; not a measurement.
{"formula": "Tl3Bi2I9", "space_group": "P2_1/c", "property": "electric field gradients and quadrupole couplings", "method": {"name": "r²SCAN+rVV10", "program": "dft", "known_error": "In our tests on 74 crystals, 83 quadrupole couplings of various elements lay typically 10% from the measured ones, and within 25% four times in five, though small ones can be far off."}, "notes": ["The gradients are for atoms at rest. Vzz is the tensor's principal value of largest size. A coupling is the size of eQVzz/h, for the isotope's tabulated quadrupole moment Q (Stone, IAEA, INDC(NDS)-0833, 2021, and for Bi arXiv:2503.19488). A site's number counts its element's sites in the structure's order. The gradients are calculated with harder PAW data than usual, which can change the gradients at elements other than Bi by about a tenth.", "Spin–orbit coupling is left out, which can move the gradients at and beside Tl, Bi and I. In our tests it moved some heavy elements' by next to nothing, and Bi's in Bi₂Se₃ by over half.", "The remaining notes are on the crystal's structure and ground state.", "Without spin–orbit coupling, the gap in r²SCAN+rVV10 of a compound of Pb, Bi or Po can be far wider than the real one, as it is in PbTe and Bi₂Te₃.", "With spin–orbit coupling a gap in r²SCAN+rVV10 is usually too narrow, so it needn't be nearer the real one than the gap without."], "caution": "The crystal's structure or ground state is in some doubt; see the notes after the results.", "structure": {"cell": {"a": 14.367, "b": 7.67, "c": 24.528, "beta": 121.63}, "sites": [["Tl", "4e", 0.0151, 0.0458, 0.385], ["Tl", "4e", 0.3281, 0.5522, 0.7888], ["Tl", "4e", 0.3449, 0.0462, 0.0462], ["Bi", "4e", 0.174, 0.4969, 0.3422], ["Bi", "4e", 0.3259, 0.5187, 0.1571], ["I", "4e", 0.0663, 0.6637, 0.7531], ["I", "4e", 0.094, 0.6095, 0.4268], ["I", "4e", 0.1434, 0.1721, 0.547], ["I", "4e", 0.1929, 0.6615, 0.6231], ["I", "4e", 0.2275, 0.1367, 0.7386], ["I", "4e", 0.2713, 0.1663, 0.4132], ["I", "4e", 0.3891, 0.6726, 0.421], ["I", "4e", 0.4314, 0.6151, 0.0852], ["I", "4e", 0.4737, 0.1615, 0.2084]], "relaxed_in": "r²SCAN+rVV10", "starting_structure": "a calculated one from the Materials Project"}, "values": {"sites": {"Tl1": {"Vzz_1e21_V_per_m2": -5.15, "asymmetry": 0.33}, "Tl2": {"Vzz_1e21_V_per_m2": -5.06, "asymmetry": 0.43}, "Tl3": {"Vzz_1e21_V_per_m2": -4.6, "asymmetry": 0.69}, "Bi1": {"Vzz_1e21_V_per_m2": -3.63, "asymmetry": 0.77, "Vzz_axis": "at 44° to its shortest bond (to I)", "isotope": "209Bi", "quadrupole_coupling_size_MHz": 37.0, "highest_NQR_line_MHz": 5.86}, "Bi2": {"Vzz_1e21_V_per_m2": 4.14, "asymmetry": 0.79, "Vzz_axis": "towards a neighbouring I", "isotope": "209Bi", "quadrupole_coupling_size_MHz": 42.2, "highest_NQR_line_MHz": 6.67}, "I1": {"Vzz_1e21_V_per_m2": 32.7, "asymmetry": 0.27, "isotope": "127I", "quadrupole_coupling_size_MHz": 543, "highest_NQR_line_MHz": 161}, "I2": {"Vzz_1e21_V_per_m2": 41.9, "asymmetry": 0.26, "isotope": "127I", "quadrupole_coupling_size_MHz": 696, "highest_NQR_line_MHz": 206}, "I3": {"Vzz_1e21_V_per_m2": 45.1, "asymmetry": 0.19, "isotope": "127I", "quadrupole_coupling_size_MHz": 750, "highest_NQR_line_MHz": 223}, "I4": {"Vzz_1e21_V_per_m2": 46.9, "asymmetry": 0.04, "isotope": "127I", "quadrupole_coupling_size_MHz": 781, "highest_NQR_line_MHz": 234}, "I5": {"Vzz_1e21_V_per_m2": 29.1, "asymmetry": 0.6, "isotope": "127I", "quadrupole_coupling_size_MHz": 484, "highest_NQR_line_MHz": 137}, "I6": {"Vzz_1e21_V_per_m2": 43.5, "asymmetry": 0.02, "isotope": "127I", "quadrupole_coupling_size_MHz": 724, "highest_NQR_line_MHz": 217}, "I7": {"Vzz_1e21_V_per_m2": 46.6, "asymmetry": 0.25, "isotope": "127I", "quadrupole_coupling_size_MHz": 776, "highest_NQR_line_MHz": 230}, "I8": {"Vzz_1e21_V_per_m2": 43.3, "asymmetry": 0.31, "isotope": "127I", "quadrupole_coupling_size_MHz": 721, "highest_NQR_line_MHz": 212}, "I9": {"Vzz_1e21_V_per_m2": 30.5, "asymmetry": 0.22, "isotope": "127I", "quadrupole_coupling_size_MHz": 507, "highest_NQR_line_MHz": 151}}}, "ground_state": {"method": "r²SCAN+rVV10", "program": "dft", "energy_above_hull_meV_per_atom": 2, "magnetic_order": "none"}, "notes_on_the_results": {"notes": ["By Löwdin's projections, Bi1's p orbital along the axis of Vzz holds 0.78 electrons, and the two across it 0.77 each on average; Bi2's p orbital along the axis of Vzz holds 0.77 electrons, and the two across it 0.78 each on average. These counts move charge from anions to cations, so they compare only between sites with like neighbours, and to about 0.03 electron. In our tests an imbalance of under 0.2 electron followed the gradient poorly.", "The remaining notes are on the crystal's structure and ground state.", "The ground state's band edges weren't searched for again with spin–orbit coupling, so its gap with that may be too wide."]}, "run_times": {"this_property": ["r²SCAN+rVV10 single point with electric field gradients (56 atoms, 24 k-points, 800 eV cutoff): 4.8 min on 32 vCPUs (Intel Xeon).", "r²SCAN+rVV10 single point (56 atoms, 24 k-points): 3.1 min on 16 vCPUs (Intel Xeon).", "Together these used 3.4 vCPU-hours."]}}